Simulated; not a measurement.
{"material": "amorphous BeO on GaAs", "family": "amorphous insulators on silicon, germanium and other cubic channels", "design": {"channel": "GaAs", "host": "Be", "guest": null, "share": 0.5, "nitrogen": 0}, "what": "one periodic stack of amorphous BeO and GaAs(001), with two interfaces", "formula": "Be96Ga48As40O108", "method": "A stack is periodic, with two abrupt interfaces on GaAs(001), and has no native oxide, interlayer, hydrogen or fixed charge. Both of the channel's faces end in Ga. The insulator has just enough extra anions to take the electrons of the faces' cut bonds. The insulator was melted and quenched between the faces by the learned potential PET-MAD, with every mass set to 25 u, under restraints that keep the channel whole, its back bonds free of anions, the anions apart and the film unpolarised. Then r²SCAN relaxed it for up to about eight steps at one k-point, with the channel's inner planes held, and lined up the two sides by the potentials at their atoms. The insulator's edges are medians over 6 cells of the glass alone, which PET-MAD quenched and r²SCAN relaxed. They are from PBE0 with 1/ε∞ of exact exchange, in one snapshot of PET-MAD's zero-point and 300 K vibrations. The channel's edges are HSE06's at r²SCAN's lattice, with the valence edge raised as spin–orbit coupling raises r²SCAN's. The code is our DFT code, but for the channel's lattice and spin–orbit shift and the glass's ε∞, which are VASP's.", "check_against_measurements": {"summary": "This method failed its check, against internal photoemission from one group on 12 channels and photoemission from seven groups on silicon. Between channels, a change in the insulator's conduction edge over the channel's valence edge was 0.68 eV off (root mean square), where 0.5 was allowed and predicting no change gives 0.70. A change of insulator was 0.69 eV off for electrons, against 0.64, and 0.87 for holes, against 0.92. Without silica, both were about twice as far off as predicting no change. Against internal photoemission, the conduction edges of insulators other than silica lay 0.5 eV too low on silicon, on average, and 0.5 eV too high on germanium. Barriers for holes were 0.7 eV too high on average, and Al₂O₃'s and HfO₂'s on silicon 0.9 to 2.3 eV too high. Nine of the alloy channels weren't compared, SiGe among them. The channel's gap, which the barrier for electrons subtracts, is unchecked, as are the density, the permittivity and the bonds.", "properties": {}}, "caveats": ["The potential feels no long-range field, and it sets where the ions near the interface end up, and so the interface's dipole. Melting eight pairs again in r²SCAN moved their mean barriers by up to 0.7 eV, and the standard errors leave that out.", "A stack has a gap if r²SCAN gives it over 0.3 eV at its one k-point. The others are averaged in, and the mean is unsound if they are the majority.", "By our own rule, a cell is partly crystallised if its cations' strongest Bragg peak is over half a perfect crystal's. Glassy ones have 0.15 to 0.4 of it, and some lie between.", "The hybrid's gaps of these glasses can miss those of real films by about 2 eV either way. Silica's is 9.9 eV against a measured 8.9 (Afanas'ev and Stesmans, 2000)."], "this_stack": {"electron_barrier_ev": 3.816, "hole_barrier_ev": 3.288, "r2scan_gap_at_one_k_point_ev": 1.91}, "mean_of_all_stacks": {"electron_barrier_ev": 3.435, "hole_barrier_ev": 3.668, "percent_with_a_gap": 100.0}, "partly_crystallised": false, "strongest_bragg_peak_of_the_cations": 0.109, "mean_atom_of_the_channel_faces": {"bonds_to_insulator_anions": 2.062, "bonds_to_insulator_cations": 0.188, "bonds_along_the_face": 0.0, "share_with_under_four_bonds": 0.0}, "largest_force_left_ev_angstrom": 0.142, "quench_ps": 15.0, "structure_from_learned_potential": {"lattice_angstrom": [[11.336, 0.0, 0.0], [0.0, 11.336, 0.0], [0.0, 0.0, 30.624]], "sites_fractional": [["Ga", 0.0091, 0.9774, 0.4551], ["Ga", 0.2739, 0.2891, 0.4677], ["Ga", 0.9792, 0.4804, 0.4682], ["Ga", 0.282, 0.7365, 0.4628], ["Ga", 0.4714, 0.9743, 0.4553], ["Ga", 0.7873, 0.2532, 0.4614], ["Ga", 0.5035, 0.4804, 0.4671], ["Ga", 0.7846, 0.7783, 0.4643], ["As", 0.1294, 0.3862, 0.4198], ["As", 0.3707, 0.1349, 0.4183], ["As", 0.1368, 0.8517, 0.4148], ["As", 0.398, 0.617, 0.4144], ["As", 0.6342, 0.3642, 0.42], ["As", 0.8894, 0.1188, 0.4139], ["As", 0.63, 0.8731, 0.4176], ["As", 0.8742, 0.6221, 0.4199], ["Ga", 0.0083, 0.2564, 0.3707], ["Ga", 0.249, 0.9998, 0.3712], ["Ga", 0.9981, 0.7443, 0.3698], ["Ga", 0.2545, 0.5045, 0.3709], ["Ga", 0.5021, 0.2486, 0.3709], ["Ga", 0.7506, 0.0017, 0.3699], ["Ga", 0.5058, 0.7514, 0.3688], ["Ga", 0.7474, 0.4997, 0.3718], ["As", 0.125, 0.125, 0.3239], ["As", 0.375, 0.375, 0.3239], ["As", 0.125, 0.625, 0.3239], ["As", 0.375, 0.875, 0.3239], ["As", 0.625, 0.125, 0.3239], ["As", 0.875, 0.375, 0.3239], ["As", 0.625, 0.625, 0.3239], ["As", 0.875, 0.875, 0.3239], ["Ga", 0.0, 0.0, 0.2776], ["Ga", 0.25, 0.25, 0.2776], ["Ga", 0.0, 0.5, 0.2776], ["Ga", 0.25, 0.75, 0.2776], ["Ga", 0.5, 0.0, 0.2776], ["Ga", 0.75, 0.25, 0.2776], ["Ga", 0.5, 0.5, 0.2776], ["Ga", 0.75, 0.75, 0.2776], ["As", 0.125, 0.375, 0.2314], ["As", 0.375, 0.125, 0.2314], ["As", 0.125, 0.875, 0.2314], ["As", 0.375, 0.625, 0.2314], ["As", 0.625, 0.375, 0.2314], ["As", 0.875, 0.125, 0.2314], ["As", 0.625, 0.875, 0.2314], ["As", 0.875, 0.625, 0.2314], ["Ga", 0.0, 0.25, 0.1851], ["Ga", 0.25, 0.0, 0.1851], ["Ga", 0.0, 0.75, 0.1851], ["Ga", 0.25, 0.5, 0.1851], ["Ga", 0.5, 0.25, 0.1851], ["Ga", 0.75, 0.0, 0.1851], ["Ga", 0.5, 0.75, 0.1851], ["Ga", 0.75, 0.5, 0.1851], ["As", 0.125, 0.125, 0.1388], ["As", 0.375, 0.375, 0.1388], ["As", 0.125, 0.625, 0.1388], ["As", 0.375, 0.875, 0.1388], ["As", 0.625, 0.125, 0.1388], ["As", 0.875, 0.375, 0.1388], ["As", 0.625, 0.625, 0.1388], ["As", 0.875, 0.875, 0.1388], ["Ga", 0.9977, 0.0016, 0.0904], ["Ga", 0.2507, 0.2524, 0.0948], ["Ga", 0.9938, 0.5045, 0.0917], ["Ga", 0.2482, 0.7549, 0.0906], ["Ga", 0.501, 0.9958, 0.0912], ["Ga", 0.755, 0.2508, 0.0926], ["Ga", 0.4974, 0.5027, 0.0934], ["Ga", 0.7543, 0.7501, 0.0902], ["As", 0.1333, 0.3826, 0.0502], ["As", 0.3697, 0.1258, 0.0476], ["As", 0.1257, 0.884, 0.0412], ["As", 0.3769, 0.6289, 0.0452], ["As", 0.6317, 0.3843, 0.0497], ["As", 0.885, 0.1365, 0.0425], ["As", 0.631, 0.8785, 0.0415], ["As", 0.8903, 0.6422, 0.0422], ["Ga", 0.05, 0.2392, 0.0002], ["Ga", 0.2373, 0.0251, 0.9953], ["Ga", 0.034, 0.7662, 0.9825], ["Ga", 0.2289, 0.5265, 0.0006], ["Ga", 0.5139, 0.2428, 0.0108], ["Ga", 0.7379, 0.0349, 0.9981], ["Ga", 0.5209, 0.7275, 0.9981], ["Ga", 0.7496, 0.5217, 0.0044], ["Be", 0.5595, 0.1084, 0.6965], ["O", 0.007, 0.431, 0.5949], ["O", 0.7552, 0.0855, 0.7768], ["O", 0.002, 0.6272, 0.7119], ["Be", 0.3162, 0.5027, 0.5309], ["O", 0.8591, 0.6825, 0.8369], ["Be", 0.7907, 0.1224, 0.9054], ["O", 0.9493, 0.2177, 0.5746], ["O", 0.2687, 0.8964, 0.8636], ["O", 0.1585, 0.4839, 0.6629], ["Be", 0.9077, 0.3475, 0.9428], ["Be", 0.5421, 0.488, 0.5635], ["O", 0.3711, 0.4079, 0.491], ["O", 0.7997, 0.3947, 0.5559], ["Be", 0.6082, 0.6729, 0.521], ["Be", 0.7049, 0.4137, 0.7264], ["O", 0.137, 0.8267, 0.9293], ["Be", 0.5389, 0.3132, 0.6954], ["O", 0.2847, 0.4289, 0.9563], ["Be", 0.0883, 0.878, 0.7522], ["Be", 0.469, 0.4617, 0.8716], ["O", 0.195, 0.8933, 0.7842], ["Be", 0.0167, 0.7525, 0.6884], ["Be", 0.1961, 0.348, 0.8603], ["Be", 0.0848, 0.5176, 0.6232], ["Be", 0.1223, 0.545, 0.7111], ["O", 0.7916, 0.0061, 0.9429], ["O", 0.7432, 0.2118, 0.5196], ["O", 0.819, 0.4509, 0.9554], ["Be", 0.0662, 0.4173, 0.7858], ["Be", 0.6074, 0.5639, 0.9302], ["O", 0.2691, 0.0131, 0.5557], ["O", 0.8858, 0.8954, 0.4832], ["O", 0.487, 0.9955, 0.5155], ["Be", 0.7155, 0.6131, 0.6301], ["O", 0.4843, 0.2856, 0.9523], ["Be", 0.6507, 0.539, 0.8206], ["O", 0.0562, 0.007, 0.7353], ["Be", 0.9248, 0.1979, 0.6746], ["Be", 0.3841, 0.6897, 0.5458], ["Be", 0.8802, 0.2925, 0.5372], ["Be", 0.9824, 0.0231, 0.8531], ["O", 0.6469, 0.6792, 0.8223], ["Be", 0.3251, 0.1206, 0.5877], ["O", 0.5074, 0.7584, 0.5303], ["Be", 0.0148, 0.6644, 0.5521], ["Be", 0.4046, 0.7205, 0.9029], ["Be", 0.344, 0.1758, 0.715], ["Be", 0.5835, 0.8688, 0.8751], ["O", 0.7992, 0.8686, 0.8068], ["Be", 0.7085, 0.9713, 0.7938], ["Be", 0.9348, 0.8067, 0.8168], ["Be", 0.6904, 0.7205, 0.7228], ["Be", 0.4366, 0.917, 0.9366], ["Be", 0.3516, 0.5851, 0.7536], ["Be", 0.1455, 0.1718, 0.6374], ["O", 0.2925, 0.6476, 0.8995], ["O", 0.4144, 0.5162, 0.655], ["O", 0.7388, 0.6748, 0.6783], ["Be", 0.5345, 0.8881, 0.5422], ["Be", 0.2639, 0.5267, 0.8822], ["Be", 0.3684, 0.7863, 0.6276], ["O", 0.078, 0.1086, 0.8735], ["O", 0.3552, 0.8321, 0.7179], ["O", 0.6006, 0.5384, 0.6141], ["Be", 0.7643, 0.9262, 0.8536], ["O", 0.7272, 0.7473, 0.604], ["O", 0.1448, 0.0515, 0.6582], ["Be", 0.3772, 0.9489, 0.6873], ["O", 0.6256, 0.6106, 0.9775], ["Be", 0.5118, 0.699, 0.8177], ["O", 0.2141, 0.2662, 0.9009], ["O", 0.5309, 0.4788, 0.8283], ["O", 0.3384, 0.4333, 0.8548], ["O", 0.1444, 0.462, 0.8872], ["O", 0.0542, 0.6625, 0.8899], ["O", 0.7895, 0.6759, 0.7528], ["Be", 0.415, 0.3996, 0.9441], ["O", 0.2696, 0.6943, 0.6474], ["Be", 0.9913, 0.6473, 0.7643], ["Be", 0.0928, 0.4892, 0.5554], ["O", 0.298, 0.0445, 0.7215], ["Be", 0.3822, 0.8706, 0.8363], ["O", 0.728, 0.9072, 0.6696], ["Be", 0.0661, 0.1878, 0.8307], ["Be", 0.6863, 0.3271, 0.547], ["O", 0.2088, 0.2075, 0.5147], ["O", 0.4145, 0.5592, 0.5675], ["O", 0.4369, 0.6706, 0.777], ["O", 0.5886, 0.5407, 0.5134], ["Be", 0.0311, 0.535, 0.882], ["O", 0.3316, 0.8897, 0.4775], ["O", 0.0523, 0.014, 0.5135], ["O", 0.4953, 0.7396, 0.6274], ["Be", 0.9059, 0.0994, 0.5955], ["Be", 0.7659, 0.3466, 0.7968], ["O", 0.5818, 0.9279, 0.5861], ["Be", 0.5874, 0.1985, 0.9381], ["O", 0.9209, 0.8026, 0.939], ["O", 0.3145, 0.9712, 0.9461], ["O", 0.4762, 0.2047, 0.7135], ["O", 0.1151, 0.3145, 0.8188], ["Be", 0.4594, 0.8007, 0.7527], ["O", 0.5209, 0.9667, 0.9043], ["Be", 0.7416, 0.6958, 0.8678], ["Be", 0.8802, 0.5429, 0.8248], ["Be", 0.3119, 0.9252, 0.7598], ["O", 0.9382, 0.7743, 0.5626], ["O", 0.1348, 0.6342, 0.9713], ["Be", 0.5907, 0.0553, 0.8766], ["O", 0.4721, 0.7732, 0.8604], ["O", 0.979, 0.1067, 0.8048], ["O", 0.1207, 0.4211, 0.7381], ["Be", 0.7046, 0.2308, 0.6439], ["O", 0.7244, 0.827, 0.8899], ["O", 0.6492, 0.162, 0.8964], ["O", 0.3465, 0.4494, 0.7665], ["O", 0.861, 0.2488, 0.9131], ["O", 0.6728, 0.149, 0.5974], ["O", 0.7631, 0.4783, 0.809], ["O", 0.8447, 0.0178, 0.5601], ["Be", 0.7455, 0.1117, 0.5557], ["O", 0.4952, 0.4935, 0.9182], ["O", 0.0144, 0.5584, 0.5201], ["Be", 0.1389, 0.3476, 0.6877], ["Be", 0.5447, 0.4637, 0.6561], ["Be", 0.2923, 0.5638, 0.667], ["O", 0.106, 0.6218, 0.5892], ["O", 0.5841, 0.4386, 0.7057], ["O", 0.0535, 0.2645, 0.6565], ["O", 0.9146, 0.3366, 0.487], ["Be", 0.869, 0.4652, 0.5876], ["Be", 0.8116, 0.8766, 0.9282], ["Be", 0.8365, 0.6043, 0.7118], ["O", 0.2534, 0.2775, 0.7079], ["O", 0.5774, 0.3069, 0.6449], ["Be", 0.608, 0.8978, 0.6944], ["Be", 0.1672, 0.9146, 0.6536], ["Be", 0.8392, 0.1322, 0.8168], ["O", 0.9324, 0.7902, 0.6512], ["Be", 0.8689, 0.3219, 0.8708], ["Be", 0.7922, 0.7899, 0.6531], ["O", 0.2511, 0.6143, 0.7202], ["Be", 0.7997, 0.7561, 0.5618], ["Be", 0.9731, 0.0969, 0.7535], ["O", 0.5931, 0.8102, 0.7323], ["O", 0.1323, 0.1268, 0.9664], ["O", 0.3148, 0.9168, 0.6397], ["O", 0.8368, 0.3028, 0.6461], ["O", 0.0039, 0.7789, 0.774], ["Be", 0.9268, 0.9552, 0.5278], ["Be", 0.2536, 0.7471, 0.6991], ["Be", 0.1633, 0.0818, 0.5281], ["O", 0.8411, 0.0431, 0.8631], ["Be", 0.8129, 0.5113, 0.9104], ["O", 0.4528, 0.7799, 0.9459], ["Be", 0.7786, 0.0327, 0.6666], ["O", 0.6316, 0.97, 0.8385], ["O", 0.0214, 0.8812, 0.8517], ["O", 0.2238, 0.2092, 0.5981], ["O", 0.6954, 0.137, 0.6872], ["O", 0.7142, 0.3028, 0.7542], ["O", 0.2082, 0.4234, 0.5492], ["Be", 0.6001, 0.8072, 0.6089], ["Be", 0.4081, 0.447, 0.8095], ["Be", 0.1604, 0.0461, 0.7083], ["Be", 0.8271, 0.4348, 0.6613], ["Be", 0.2523, 0.9033, 0.5902], ["O", 0.8328, 0.2676, 0.8283], ["Be", 0.2534, 0.3764, 0.7427], ["O", 0.5116, 0.9885, 0.684], ["Be", 0.5619, 0.0583, 0.5974], ["Be", 0.471, 0.6003, 0.6184], ["O", 0.8297, 0.534, 0.6259], ["Be", 0.9682, 0.3026, 0.6153], ["O", 0.9076, 0.4645, 0.8765], ["O", 0.818, 0.4704, 0.7082], ["Be", 0.1602, 0.8882, 0.8318], ["O", 0.1328, 0.8248, 0.6963], ["O", 0.4538, 0.1415, 0.5961], ["Be", 0.354, 0.9585, 0.5202], ["Be", 0.1408, 0.1604, 0.9135], ["Be", 0.9929, 0.8153, 0.6084], ["Be", 0.0208, 0.7954, 0.8981], ["O", 0.1239, 0.8545, 0.6077], ["Be", 0.2343, 0.9059, 0.9122], ["O", 0.5596, 0.3478, 0.5605], ["O", 0.7083, 0.5861, 0.8974], ["Be", 0.5361, 0.2576, 0.5986], ["O", 0.4222, 0.9004, 0.7904], ["O", 0.0398, 0.3491, 0.9551], ["O", 0.7346, 0.7288, 0.5185], ["O", 0.9966, 0.5323, 0.7957], ["Be", 0.2098, 0.2895, 0.5571], ["Be", 0.1685, 0.3717, 0.9303], ["O", 0.3087, 0.7812, 0.5757], ["O", 0.6219, 0.1426, 0.9833], ["Be", 0.1664, 0.6838, 0.9213], ["Be", 0.7679, 0.1811, 0.7382], ["Be", 0.1991, 0.7213, 0.6037], ["Be", 0.7666, 0.7278, 0.7984], ["O", 0.9049, 0.1829, 0.724], ["O", 0.8905, 0.0829, 0.6443], ["O", 0.2885, 0.6386, 0.5098]]}, "structure_after_r2scan": {"lattice_angstrom": [[11.336, 0.0, 0.0], [0.0, 11.336, 0.0], [0.0, 0.0, 30.624]], "sites_fractional": [["Ga", 0.0014, 0.9749, 0.4545], ["Ga", 0.2671, 0.2836, 0.4676], ["Ga", 0.9709, 0.4733, 0.4683], ["Ga", 0.2735, 0.7342, 0.4629], ["Ga", 0.4645, 0.9718, 0.4558], ["Ga", 0.7786, 0.2493, 0.461], ["Ga", 0.4936, 0.4779, 0.4678], ["Ga", 0.7753, 0.7761, 0.4645], ["As", 0.1243, 0.3836, 0.4201], ["As", 0.3681, 0.1335, 0.4184], ["As", 0.1313, 0.8505, 0.415], ["As", 0.3938, 0.6165, 0.415], ["As", 0.6288, 0.3644, 0.4206], ["As", 0.8847, 0.1178, 0.4136], ["As", 0.6245, 0.8727, 0.4177], ["As", 0.8696, 0.6201, 0.4206], ["Ga", 0.0063, 0.2551, 0.3707], ["Ga", 0.2468, 0.9982, 0.3714], ["Ga", 0.9942, 0.7412, 0.3701], ["Ga", 0.2517, 0.5024, 0.3714], ["Ga", 0.5007, 0.2478, 0.371], ["Ga", 0.7479, 0.9996, 0.3698], ["Ga", 0.5032, 0.7492, 0.369], ["Ga", 0.745, 0.4981, 0.372], ["As", 0.125, 0.125, 0.3239], ["As", 0.375, 0.375, 0.3239], ["As", 0.125, 0.625, 0.3239], ["As", 0.375, 0.875, 0.3239], ["As", 0.625, 0.125, 0.3239], ["As", 0.875, 0.375, 0.3239], ["As", 0.625, 0.625, 0.3239], ["As", 0.875, 0.875, 0.3239], ["Ga", 0.0, 0.0, 0.2776], ["Ga", 0.25, 0.25, 0.2776], ["Ga", 0.0, 0.5, 0.2776], ["Ga", 0.25, 0.75, 0.2776], ["Ga", 0.5, 0.0, 0.2776], ["Ga", 0.75, 0.25, 0.2776], ["Ga", 0.5, 0.5, 0.2776], ["Ga", 0.75, 0.75, 0.2776], ["As", 0.125, 0.375, 0.2314], ["As", 0.375, 0.125, 0.2314], ["As", 0.125, 0.875, 0.2314], ["As", 0.375, 0.625, 0.2314], ["As", 0.625, 0.375, 0.2314], ["As", 0.875, 0.125, 0.2314], ["As", 0.625, 0.875, 0.2314], ["As", 0.875, 0.625, 0.2314], ["Ga", 0.0, 0.25, 0.1851], ["Ga", 0.25, 0.0, 0.1851], ["Ga", 0.0, 0.75, 0.1851], ["Ga", 0.25, 0.5, 0.1851], ["Ga", 0.5, 0.25, 0.1851], ["Ga", 0.75, 0.0, 0.1851], ["Ga", 0.5, 0.75, 0.1851], ["Ga", 0.75, 0.5, 0.1851], ["As", 0.125, 0.125, 0.1388], ["As", 0.375, 0.375, 0.1388], ["As", 0.125, 0.625, 0.1388], ["As", 0.375, 0.875, 0.1388], ["As", 0.625, 0.125, 0.1388], ["As", 0.875, 0.375, 0.1388], ["As", 0.625, 0.625, 0.1388], ["As", 0.875, 0.875, 0.1388], ["Ga", 0.9968, 0.0011, 0.0907], ["Ga", 0.2503, 0.2521, 0.0946], ["Ga", 0.9938, 0.5043, 0.0914], ["Ga", 0.2458, 0.7551, 0.0905], ["Ga", 0.4992, 0.996, 0.0911], ["Ga", 0.753, 0.251, 0.0929], ["Ga", 0.4952, 0.5037, 0.0935], ["Ga", 0.7523, 0.7511, 0.0902], ["As", 0.1304, 0.379, 0.0494], ["As", 0.3628, 0.1209, 0.0473], ["As", 0.118, 0.879, 0.0416], ["As", 0.3692, 0.6246, 0.0451], ["As", 0.6267, 0.3821, 0.0503], ["As", 0.8782, 0.1326, 0.0433], ["As", 0.6253, 0.876, 0.0413], ["As", 0.885, 0.6396, 0.0421], ["Ga", 0.0398, 0.2332, 0.0018], ["Ga", 0.226, 0.0199, 0.9957], ["Ga", 0.0182, 0.7611, 0.9832], ["Ga", 0.2196, 0.5245, 0.9993], ["Ga", 0.5063, 0.2414, 0.0122], ["Ga", 0.7291, 0.0329, 0.9984], ["Ga", 0.5128, 0.7248, 0.9992], ["Ga", 0.7414, 0.5191, 0.0052], ["Be", 0.5405, 0.1002, 0.6967], ["O", 0.9903, 0.4231, 0.5952], ["O", 0.739, 0.08, 0.7774], ["O", 0.9827, 0.6195, 0.7124], ["Be", 0.302, 0.4971, 0.5303], ["O", 0.8407, 0.6775, 0.837], ["Be", 0.7762, 0.1175, 0.9057], ["O", 0.9313, 0.2108, 0.5749], ["O", 0.2496, 0.8889, 0.8642], ["O", 0.14, 0.4752, 0.6638], ["Be", 0.8926, 0.3412, 0.9442], ["Be", 0.527, 0.4828, 0.5637], ["O", 0.3608, 0.4046, 0.4911], ["O", 0.7845, 0.389, 0.5551], ["Be", 0.5931, 0.6711, 0.5205], ["Be", 0.6846, 0.4062, 0.7266], ["O", 0.1189, 0.8231, 0.9306], ["Be", 0.519, 0.3051, 0.6951], ["O", 0.2724, 0.4341, 0.951], ["Be", 0.0686, 0.8713, 0.7528], ["Be", 0.4589, 0.457, 0.8728], ["O", 0.175, 0.8872, 0.7849], ["Be", 0.9975, 0.7456, 0.689], ["Be", 0.1784, 0.3425, 0.8618], ["Be", 0.068, 0.5089, 0.6238], ["Be", 0.103, 0.5364, 0.7118], ["O", 0.7797, 0.0029, 0.9431], ["O", 0.7275, 0.2069, 0.5184], ["O", 0.8063, 0.4463, 0.956], ["Be", 0.0476, 0.4109, 0.7871], ["Be", 0.5976, 0.5626, 0.932], ["O", 0.2561, 0.0049, 0.5558], ["O", 0.8768, 0.8939, 0.4824], ["O", 0.4776, 0.9917, 0.5164], ["Be", 0.6972, 0.6058, 0.6301], ["O", 0.4726, 0.2832, 0.9538], ["Be", 0.631, 0.5334, 0.8192], ["O", 0.036, 0.9997, 0.7354], ["Be", 0.9052, 0.1904, 0.6747], ["Be", 0.3681, 0.6842, 0.5461], ["Be", 0.8669, 0.2876, 0.5372], ["Be", 0.9646, 0.0166, 0.8534], ["O", 0.6276, 0.6733, 0.823], ["Be", 0.3083, 0.1127, 0.5881], ["O", 0.4908, 0.7539, 0.5308], ["Be", 0.9996, 0.6552, 0.5526], ["Be", 0.39, 0.714, 0.9048], ["Be", 0.3249, 0.1677, 0.7156], ["Be", 0.5657, 0.8649, 0.8755], ["O", 0.7798, 0.8628, 0.8069], ["Be", 0.6901, 0.9668, 0.7942], ["Be", 0.9162, 0.7998, 0.8172], ["Be", 0.6702, 0.7112, 0.723], ["Be", 0.4239, 0.9114, 0.938], ["Be", 0.3287, 0.577, 0.7561], ["Be", 0.1259, 0.1631, 0.637], ["O", 0.2778, 0.6414, 0.9033], ["O", 0.3949, 0.5073, 0.6548], ["O", 0.7201, 0.6671, 0.6785], ["Be", 0.5224, 0.8825, 0.5426], ["Be", 0.2565, 0.5085, 0.8954], ["Be", 0.3501, 0.7786, 0.6282], ["O", 0.0603, 0.101, 0.8743], ["O", 0.3353, 0.8233, 0.7186], ["O", 0.5822, 0.5312, 0.6146], ["Be", 0.7465, 0.9214, 0.8536], ["O", 0.7082, 0.7401, 0.6042], ["O", 0.1261, 0.0438, 0.6585], ["Be", 0.3578, 0.9402, 0.688], ["O", 0.6164, 0.6071, 0.9794], ["Be", 0.4923, 0.6942, 0.8187], ["O", 0.1945, 0.2591, 0.9023], ["O", 0.5135, 0.4712, 0.8283], ["O", 0.3275, 0.4245, 0.8604], ["O", 0.1276, 0.4557, 0.8888], ["O", 0.0388, 0.6581, 0.8906], ["O", 0.7693, 0.6678, 0.7532], ["Be", 0.4061, 0.3973, 0.9438], ["O", 0.2513, 0.6866, 0.6483], ["Be", 0.9729, 0.6403, 0.7646], ["Be", 0.0779, 0.4809, 0.5556], ["O", 0.278, 0.0365, 0.7222], ["Be", 0.3624, 0.8626, 0.8369], ["O", 0.7089, 0.8991, 0.671], ["Be", 0.05, 0.1808, 0.8314], ["Be", 0.6707, 0.3223, 0.5456], ["O", 0.2021, 0.2008, 0.5144], ["O", 0.3985, 0.5532, 0.5676], ["O", 0.4152, 0.6628, 0.7789], ["O", 0.5765, 0.5379, 0.5147], ["Be", 0.0176, 0.5313, 0.8808], ["O", 0.3235, 0.8881, 0.4772], ["O", 0.0391, 0.015, 0.5133], ["O", 0.4766, 0.7317, 0.6283], ["Be", 0.8862, 0.0926, 0.5956], ["Be", 0.7481, 0.3408, 0.7973], ["O", 0.563, 0.9211, 0.5875], ["Be", 0.5757, 0.1953, 0.9392], ["O", 0.9032, 0.7966, 0.9398], ["O", 0.3002, 0.9624, 0.9468], ["O", 0.457, 0.1967, 0.7134], ["O", 0.0986, 0.3085, 0.8202], ["Be", 0.4388, 0.7912, 0.7533], ["O", 0.5062, 0.963, 0.9055], ["Be", 0.7254, 0.6919, 0.8684], ["Be", 0.8616, 0.5372, 0.8256], ["Be", 0.2922, 0.9173, 0.7605], ["O", 0.9203, 0.7603, 0.564], ["O", 0.1211, 0.6308, 0.9722], ["Be", 0.5741, 0.0515, 0.8772], ["O", 0.4544, 0.7687, 0.8617], ["O", 0.9627, 0.1011, 0.805], ["O", 0.0991, 0.4126, 0.739], ["Be", 0.6865, 0.2243, 0.6438], ["O", 0.7079, 0.8237, 0.8902], ["O", 0.6342, 0.1571, 0.8972], ["O", 0.3207, 0.4423, 0.7708], ["O", 0.8466, 0.2442, 0.9135], ["O", 0.6551, 0.1435, 0.5962], ["O", 0.7446, 0.4723, 0.8097], ["O", 0.8268, 0.0132, 0.559], ["Be", 0.7277, 0.1076, 0.5545], ["O", 0.4862, 0.492, 0.9193], ["O", 0.0006, 0.5502, 0.5206], ["Be", 0.1206, 0.3385, 0.6883], ["Be", 0.5253, 0.4555, 0.6563], ["Be", 0.2741, 0.5556, 0.6675], ["O", 0.0902, 0.6128, 0.59], ["O", 0.5638, 0.4302, 0.706], ["O", 0.0357, 0.2563, 0.6568], ["O", 0.9058, 0.3297, 0.4875], ["Be", 0.8523, 0.4586, 0.5875], ["Be", 0.7955, 0.8725, 0.9287], ["Be", 0.8167, 0.5964, 0.7119], ["O", 0.2342, 0.2697, 0.7099], ["O", 0.5595, 0.3, 0.6447], ["Be", 0.5883, 0.8888, 0.6955], ["Be", 0.1481, 0.9065, 0.6536], ["Be", 0.8229, 0.1271, 0.8171], ["O", 0.9139, 0.7839, 0.6519], ["Be", 0.853, 0.3178, 0.8711], ["Be", 0.7736, 0.7827, 0.6536], ["O", 0.2311, 0.6059, 0.7214], ["Be", 0.7829, 0.7498, 0.5621], ["Be", 0.9538, 0.0903, 0.7537], ["O", 0.5722, 0.7993, 0.7329], ["O", 0.1188, 0.1199, 0.9674], ["O", 0.2964, 0.9094, 0.6401], ["O", 0.8182, 0.2957, 0.6461], ["O", 0.9848, 0.772, 0.7743], ["Be", 0.9119, 0.9615, 0.5256], ["Be", 0.234, 0.7387, 0.6999], ["Be", 0.1524, 0.0774, 0.5283], ["O", 0.824, 0.0379, 0.8631], ["Be", 0.8015, 0.5087, 0.9113], ["O", 0.4432, 0.7748, 0.9471], ["Be", 0.7592, 0.0249, 0.6672], ["O", 0.6134, 0.9661, 0.8388], ["O", 0.0024, 0.8746, 0.8523], ["O", 0.2044, 0.1996, 0.5975], ["O", 0.6759, 0.1295, 0.687], ["O", 0.696, 0.2963, 0.7549], ["O", 0.1937, 0.4162, 0.5488], ["Be", 0.5811, 0.7998, 0.6098], ["Be", 0.3859, 0.4405, 0.8132], ["Be", 0.1408, 0.0383, 0.7086], ["Be", 0.8079, 0.4272, 0.6613], ["Be", 0.2353, 0.8951, 0.59], ["O", 0.8166, 0.2628, 0.8289], ["Be", 0.2315, 0.3678, 0.7451], ["O", 0.4923, 0.9796, 0.6857], ["Be", 0.5446, 0.0528, 0.5968], ["Be", 0.4522, 0.5925, 0.6185], ["O", 0.8114, 0.5261, 0.626], ["Be", 0.9512, 0.2955, 0.6154], ["O", 0.8923, 0.4603, 0.8766], ["O", 0.7978, 0.4626, 0.7083], ["Be", 0.141, 0.8814, 0.8325], ["O", 0.1138, 0.8171, 0.6967], ["O", 0.4365, 0.136, 0.5965], ["Be", 0.3438, 0.9557, 0.5202], ["Be", 0.1232, 0.152, 0.9143], ["Be", 0.9745, 0.8058, 0.6086], ["Be", 0.0034, 0.7899, 0.8989], ["O", 0.1056, 0.8464, 0.6077], ["Be", 0.2177, 0.8996, 0.9129], ["O", 0.545, 0.3425, 0.5603], ["O", 0.6974, 0.5852, 0.8993], ["Be", 0.5206, 0.2515, 0.598], ["O", 0.4023, 0.8921, 0.791], ["O", 0.0245, 0.3435, 0.9571], ["O", 0.7179, 0.73, 0.5182], ["O", 0.979, 0.5269, 0.7968], ["Be", 0.1968, 0.2823, 0.5566], ["Be", 0.1464, 0.3641, 0.9303], ["O", 0.2911, 0.7728, 0.5764], ["O", 0.6144, 0.1423, 0.9846], ["Be", 0.1509, 0.6801, 0.9219], ["Be", 0.75, 0.1753, 0.7388], ["Be", 0.1815, 0.7129, 0.6043], ["Be", 0.747, 0.7219, 0.7984], ["O", 0.8863, 0.1765, 0.7241], ["O", 0.8703, 0.0752, 0.6444], ["O", 0.2747, 0.6337, 0.5094]]}, "definitions": "The barrier for holes is the channel's valence edge less the insulator's, and that for electrons is the insulator's conduction edge less the channel's. By our own rule, the glass's valence edge passes over one filled level for every 20 anions, which in oxides usually puts it 0.2 to 0.7 eV under the highest, and with nitrogen can put it further. Its conduction edge passes over up to as many empty levels that are spread over fewer than ten atoms.", "run_times": ["r²SCAN and HSE06 on the channel's crystal in our DFT code (8 atoms): 46 s on 16 vCPUs (Intel Xeon).", "melt, quench and vibrations of the glass with PET-MAD, 6 runs (152 atoms): 3,662 to 5,825 s each on 4 vCPUs (AMD EPYC).", "r²SCAN relaxation of the glass in our DFT code, 6 runs (152 atoms): 61 to 230 s each on 16 vCPUs (AMD EPYC, Intel Xeon).", "levels of the glass in our DFT code, once with HSE06 and twice with dielectric-dependent PBE0, 6 runs (152 atoms): 126 to 235 s each on 16 vCPUs (AMD EPYC, Intel Xeon).", "melt and quench of the insulator on the channel with PET-MAD, 10 runs (292 atoms): 819 to 1,853 s each on 16 vCPUs (AMD EPYC, Intel Xeon).", "r²SCAN relaxation of the stack in our DFT code, 10 runs (292 atoms): 144 to 380 s each on 16 vCPUs (AMD EPYC)."]}